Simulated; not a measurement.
{"formula": "BaYF5", "space_group": "P4/mmm", "property": "electric field gradients and quadrupole couplings", "method": {"name": "r²SCAN", "program": "dft", "known_error": "In our tests on 74 crystals, 83 quadrupole couplings of various elements lay typically 10% from the measured ones, and within 25% four times in five, though small ones can be far off."}, "notes": ["The gradients are for atoms at rest. Vzz is the tensor's principal value of largest size. A coupling is the size of eQVzz/h, for the isotope's tabulated quadrupole moment Q (Stone, IAEA, INDC(NDS)-0833, 2021). A site's number counts its element's sites in the structure's order.", "The remaining notes are on the crystal's structure and ground state.", "The gap of a halide in r²SCAN is typically 25 to 35% too narrow, by our tests."], "structure": {"cell": {"a": 3.859, "c": 6.629}, "sites": [["Ba", "1a", 0, 0, 0], ["Y", "1d", 0.5, 0.5, 0.5], ["F", "1c", 0.5, 0.5, 0], ["F", "4i", 0, 0.5, 0.3132]], "relaxed_in": "r²SCAN", "starting_structure": "a calculated one from the Alexandria database"}, "values": {"sites": {"Ba": {"Vzz_1e21_V_per_m2": 1.92, "asymmetry": 0.0, "Vzz_axis": "along c", "isotope": "137Ba", "quadrupole_coupling_size_MHz": 11.0, "highest_NQR_line_MHz": 5.48}, "Y": {"Vzz_1e21_V_per_m2": 3.1, "asymmetry": 0.0}, "F1": {"Vzz_1e21_V_per_m2": -2.15, "asymmetry": 0.0}, "F2": {"Vzz_1e21_V_per_m2": 2.08, "asymmetry": 0.56}}}, "ground_state": {"method": "r²SCAN", "program": "dft", "energy_above_hull_meV_per_atom": 31, "magnetic_order": "none"}, "notes_on_the_results": {"notes": ["The remaining notes are on the crystal's structure and ground state.", "Another structure of this formula, one from the Materials Project in space group C2/c, lies 23 meV per atom below the crystal."]}, "run_times": {"this_property": ["r²SCAN single point with electric field gradients (7 atoms, 384 k-points): 7 s on 4 vCPUs (AMD EPYC)."]}}